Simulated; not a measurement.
{"formula": "Pd3Zn2", "space_group": "P4/mmm", "property": "optical response and colour of a metal", "method": {"name": "r²SCAN", "program": "dft", "known_error": "In our tests on 21 metals, its reflectance near 633 nm missed the measured one by 4 percentage points in the median, but by 19 to 28 in copper, TiN and AuAl₂, and in an earlier test by 38 in VN."}, "notes": ["The spectrum is that of independent particles, without local fields or spin–orbit coupling. The free electrons' damping isn't calculated, but taken as 0.1 eV. The transitions between bands are smeared by 0.1 eV, and their lifetimes, which would smooth peaks and dips, are left out.", "A reflectance is a flat surface's at normal incidence, and the colour is that of its mirror reflection in daylight. They and ε are means over polarisations. The film is free-standing and has that mean ε, and the sunlight is AM1.5G. The sphere is far smaller than the wavelength, and a value for a range is a mean over photon energy.", "The lowest plasmon is taken as the first energy at which ε₁ rises through zero with an ε₂ under 2, or under 5 if that zero is sharp."], "structure": {"cell": {"a": 2.888, "c": 16.95}, "sites": [["Pd", "1a", 0, 0, 0], ["Pd", "1d", 0.5, 0.5, 0.5], ["Pd", "2g", 0, 0, 0.1967], ["Pd", "2g", 0, 0, 0.388], ["Zn", "2h", 0.5, 0.5, 0.0989], ["Zn", "2h", 0.5, 0.5, 0.2963]], "relaxed_in": "r²SCAN", "starting_structure": "a calculated one from the Alexandria database"}, "values": {"unscreened_plasma_energy_of_free_electrons_eV": 6.13, "least_unscreened_plasma_energy_over_polarisations_eV": 5.89, "polarisation_of_plasmon_and_onset": "along c", "lowest_plasmon_eV": null, "interband_onset_eV": null, "reflectance_percent": {"450 nm": 52, "550 nm": 58, "633 nm": 62, "650 nm": 63}, "permittivity_at_633_nm": {"ε1": -8.0, "ε2": 14}, "interband_ε2": {"0.5 eV": 57, "0.75 eV": 44, "1 eV": 31, "1.25 eV": 20, "1.5 eV": 16, "2 eV": 13, "3 eV": 10, "5 eV": 5.8}, "plasmonic_quality_−ε1/ε2_at_633_nm": 0.58, "colour_CIELAB": {"L*": 81, "a*": 2, "b*": 5, "C*": 6}, "sunlight_absorbed_by_an_opaque_piece_percent": 33, "daylight_through_a_10_nm_film_percent": 33, "width_of_hyperbolic_range_eV": 0.0, "absorption_of_a_small_sphere_in_water_um2_per_um3": {"400 to 700 nm": 22, "700 to 1350 nm": 4.8}, "mean_interband_ε2_from_800_to_2500_nm": 31}, "ground_state": {"method": "r²SCAN", "program": "dft", "energy_above_hull_meV_per_atom": 27, "magnetic_order": "none"}, "notes_on_the_results": {"notes": ["The free electrons' plasma energy is 6.13 eV (5.9 across c and 6.6 along c). The plasmon is given for light polarised along c, where the crystal conducts best. That polarisation's ε₁ first rises through zero at 6.83 eV, but with an ε₂ of 3.2 that is too damped to count as a plasmon. With such a loss a zero counts only if its width is under a fifth of its energy, and this one's width is 3.49 eV. That polarisation has no plasmon up to 24 eV.", "For light polarised along c, the ε₂ of the transitions between bands is already over 1 at 0.3 eV, the lowest energy that is looked at, so no onset is given.", "At 633 nm, by axis, ε is −6.3 + 15i across c and −12 + 13i along c. Depending on the polarisation, it reflects 59% across c and 69% along c, a contrast of 10 points.", "The absorption of a small sphere of it in water has no strong, clear peak between 0.5 and 5 eV, but rises to 63 μm² per μm³ by 5 eV. The sphere's plasmon needs ε₁ near −3.5 and a small ε₂.", "From 4.31 eV to 5.66 eV, ε₁ is negative for one polarisation and positive for another, and that is the widest of several such stretches. But to count as hyperbolic it has to be larger in size than ε₂ in both, and no such range is 0.05 eV wide. Within that stretch it comes nearest at 5.11 eV, where ε is 1.2 + 6.3i across c and −1.2 + 6.0i along c."]}, "run_times": {"this_property": ["r²SCAN single point with independent-particle optics (10 atoms, 484 k-points, 242-point k-mesh for the optics, 155 bands, k·p interpolation between the k-points): 2.7 min on 4 vCPUs (AMD EPYC)."]}}